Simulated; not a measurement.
{"formula": "Ca4Al6WO16", "space_group": "I-43m", "property": "the elastic constants, and the bulk, shear and Young's moduli", "method": {"name": "small strains, starting from the crystal as relaxed in r²SCAN+rVV10", "program": "our DFT code", "run_in": "r²SCAN+rVV10", "as_run": ["Our DFT code strained the relaxed crystal, in r²SCAN+rVV10."], "in_general": "The cell is strained slightly along each independent direction, its atoms are relaxed, and the elastic constants are read from the stresses, in the ground state's own method and magnetic order. The moduli are Hill's means for a dense polycrystal at 0 K. They say how a perfect crystal gives at first, and nothing of when it yields or breaks. Our DFT code, VASP or ABINIT gives the forces and stresses, and our own scripts fit the constants to them. Outside our DFT code they also relax the atoms, and they correct VASP's stress for its cutoff."}, "notes": ["Our DFT code strained the relaxed crystal, in r²SCAN+rVV10."], "values": {"bulk_modulus_in_GPa": 90, "shear_modulus_in_GPa": 36, "Young's_modulus_in_GPa": 95}, "structure": {"cell": {"a": 9.336}, "sites": [["Ca", "8c", 0.251, 0.251, 0.251], ["Al", "12d", 0.25, 0.5, 0], ["W", "2a", 0, 0, 0], ["O", "8c", 0.1098, 0.1098, 0.1098], ["O", "24g", 0.154, 0.154, 0.5429]], "relaxed_in": "r²SCAN+rVV10", "starting_structure": "a calculated one from the Materials Project"}, "notes_on_the_results": {"notes": ["Elastic constants in GPa (atoms relaxed under strains of about 1%): C₁₁ = 114, C₁₂ = 77.3, C₄₄ = 56.3.", "A polycrystal, by Hill's mean: bulk modulus 89.6 GPa, shear modulus 36.0 GPa, Young's modulus 95.3 GPa, Poisson's ratio 0.32."]}, "run_times": {"this_calculation": ["Our DFT code, r²SCAN+rVV10 relaxation in a fixed cell for the elastic constants, 3 runs (27 atoms, 4×4×4 k-mesh): from 11 s (3 steps) to 19 s (5 steps) on 16 vCPUs (AMD EPYC), summing to 48 s."]}}